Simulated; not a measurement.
{"material": "amorphous SiO₂/largely crystalline HfO₂ with an oxide layer of 75% P and 25% Y", "family": "dipole layers between amorphous silica and largely crystalline hafnia", "design": {"dopant": "P", "codopant": "Y", "share": 25}, "added_cations_1e14_per_cm2": {"P": 5.44, "Y": 1.81}, "method": "Learned potentials made this structure. NEP89 quenched the two films, and PET-MAD relaxed them, and then, with every mass set to 25 u, melted the middle of the stack at 5000 K, held it at 3200 K for 4.5 ps, cooled it to 1400 K in 9 ps and then to 100 K, and relaxed it. r²SCAN at 500 eV (PAW, Γ point, dipole correction) then relaxed it for up to 12 steps, towards 0.12 eV/Å. Atoms tagged 0 stayed where the potentials put them, and those tagged 2 moved as one body. The undoped stacks' and crystalline oxides' values were calculated beforehand in the DFT code, with the same PAW files. A threshold shift is the vacuum step of a blank, which is the same stack with a layer of HfO₂, less this stack's. Each film's order is measured by the strongest Bragg peak of its outermost 12 cations, which is 1 in a perfect crystal. With only that many atoms, even a glass has a sizeable peak by chance. They are mostly atoms that are held during the melt, so either film can be less ordered nearer the layer. A cell counts only if a chain of bonds to oxygen joins the silica to the hafnia. By our own rule, a bond is within 1.25 times the sum of two covalent radii, or 3.1 Å for Ag, Cd, Hg, Tl, Pb, Bi and Po. This test wasn't applied to the blank's cells, or to those of the check against measurements. In trials with P alone, no chain of bonds joined the silica to the hafnia in 3 of 16 cells. The shift of such a cell is that of two separate faces with the oxide between them, and not of a bonded gate stack.", "check_against_measurements": "This method missed its check: for six elements, differences between mean shifts were 0.32 V off, where 0.25 was allowed and predicting no change gives 0.44. That supports a large change's direction, and not its size. The other quantities are unchecked. No measured shift was compared for P. Measured with Y alone, in other stacks: −0.14 V for 0.1 nm of its oxide, and −0.22 V for 0.7 nm (Zheng et al., IEEE Transactions on Electron Devices, 2022).", "limits": "There is no silicon channel, gate metal or fixed charge, and the layer was put at the interface by hand. The potentials have no explicit long-range electrostatics. PET-MAD's energies favour large dipoles more than r²SCAN's do, so it probably exaggerates differences between layers. The slab's free faces can set its gap. The melt's height is fixed by an assumed volume for each oxide, which the added thickness mostly repeats.", "zero_of_the_shifts": "The blank only adds HfO₂ to HfO₂, which should shift nothing, yet its vacuum step lies 0.26 ± 0.05 V from that of the stack with no layer, for an unknown cause. So the zero of these shifts is unsure by about that much, and those from the blank were mostly more negative than the measured ones.", "threshold_shift_of_all_cells_V": {"mean": -0.42, "standard_error": 0.111, "cells": 114, "mean_from_the_stack_with_no_layer": -0.139}, "r2SCAN": {"vacuum_step_hafnia_less_silica_eV": 0.606, "slab_gap_eV": 3.289, "highest_filled_state_shares": {"Si": 0.0, "O": 0.96, "Hf": 0.04, "P": 0.0, "Y": 0.0}, "lowest_empty_state_shares": {"Si": 0.31, "O": 0.68, "Hf": 0.0, "P": 0.01, "Y": 0.0}, "threshold_shift_V": -2.628, "largest_force_left_eV_per_angstrom": 0.081, "dopants": {"P": {"effective_coordination_number": 3.92, "oxygen_bond_angstrom": 1.535, "share_of_its_oxygens_on_Si": 0.3, "share_of_its_oxygens_on_Hf": 0.43}, "Y": {"effective_coordination_number": 4.89, "oxygen_bond_angstrom": 2.191, "share_of_its_oxygens_on_Si": 0.3, "share_of_its_oxygens_on_Hf": 0.3}}, "strongest_Bragg_peak_of_the_outermost": {"Hf": 1.0, "Si": 0.66}, "fewest_bonds_to_cut_to_part_the_films": 8, "Si_O_Si_bridges": 42, "oxygens_on_one_Si": 12, "O_O_bonds": 0}, "structure_from_the_learned_potentials": {"cell_angstrom": [10.5, 10.5, 30.0], "elements": "Si O Si O Si O Si Si O O O Si O Si O O O Si O O O O Si O Si O O O O Si O O O O O O Si Si Si Si Si O O O O O Si O O O O O O O O O Si O O O Si Si O O O Si O Si O O Si Si O O Hf Hf O O Hf O Hf O O O O Hf Hf O Hf O Hf O O Hf O O O O O Hf O Hf O O O O Hf O O O O Hf O O Hf O O Hf Hf O O Hf O Hf Hf O Hf O O O Hf O O O Hf O O O O O O Hf Hf O P O P P O O Y O Y O O O O O P O O O O O O O O P P O", "tags": "01010000111111011111110110011001001011101000011110000010000101001101001012122112212112211222111221112121111122121111221112221212122122122212122211111111111111111111111111", "positions_angstrom": [[3.743, 9.258, 7.188], [5.834, 2.867, 10.632], [0.996, 9.025, 6.346], [8.582, 2.72, 10.056], [5.669, 6.847, 7.354], [3.729, 0.395, 7.401], [1.188, 6.043, 6.027], [9.689, 3.949, 5.796], [7.884, 9.156, 12.607], [1.502, 7.217, 12.921], [6.972, 2.78, 14.523], [8.653, 1.286, 9.272], [1.443, 8.192, 10.5], [1.75, 4.471, 10.711], [6.398, 7.084, 8.779], [6.298, 6.943, 12.919], [2.582, 2.926, 14.035], [9.127, 6.477, 15.13], [0.444, 4.543, 9.744], [8.273, 0.149, 10.453], [5.652, 9.702, 11.344], [1.174, 4.029, 12.148], [3.985, 4.706, 6.148], [7.0, 1.111, 12.618], [1.23, 2.702, 13.088], [5.349, 4.508, 5.223], [6.988, 3.467, 7.056], [9.77, 10.271, 15.748], [3.919, 1.274, 10.605], [10.188, 5.199, 8.461], [9.614, 4.097, 7.423], [1.557, 1.514, 12.009], [8.946, 6.193, 8.746], [3.477, 3.138, 6.387], [2.466, 5.899, 10.841], [4.702, 2.614, 8.468], [7.309, 3.556, 10.643], [7.72, 7.499, 12.546], [4.351, 2.685, 10.007], [4.295, 1.884, 7.084], [6.478, 2.63, 13.015], [2.595, 9.152, 6.039], [4.532, 5.652, 7.399], [8.241, 4.316, 5.09], [0.747, 9.041, 7.957], [3.026, 3.595, 10.209], [2.327, 7.311, 11.511], [8.047, 7.215, 10.962], [8.815, 6.924, 13.598], [8.18, 1.117, 6.052], [0.695, 7.567, 5.68], [9.844, 1.242, 8.061], [0.072, 10.287, 5.858], [0.232, 5.026, 5.209], [1.774, 0.077, 9.836], [2.716, 5.594, 5.623], [6.854, 4.629, 5.905], [5.634, 1.477, 6.272], [7.288, 1.22, 8.463], [7.452, 3.684, 12.249], [9.772, 1.103, 6.41], [7.234, 10.291, 11.68], [5.046, 8.304, 6.851], [3.22, 8.6, 8.581], [7.096, 4.953, 9.955], [7.617, 6.429, 9.626], [6.85, 6.189, 6.415], [1.777, 9.086, 9.195], [0.929, 5.877, 7.638], [10.278, 2.436, 5.612], [2.548, 0.658, 11.123], [7.044, 1.832, 6.967], [5.972, 5.868, 15.94], [3.15, 3.09, 22.897], [9.43, 4.37, 17.494], [1.901, 6.582, 24.483], [6.004, 4.836, 24.907], [1.709, 0.574, 15.7], [8.618, 6.517, 20.584], [0.754, 4.833, 24.91], [1.902, 3.084, 24.483], [7.485, 7.518, 19.35], [8.399, 3.083, 22.898], [7.355, 4.866, 20.64], [1.214, 9.118, 16.992], [9.813, 8.332, 23.379], [7.151, 3.084, 24.484], [8.415, 2.663, 16.669], [3.058, 9.888, 20.669], [0.757, 8.333, 24.904], [4.564, 8.336, 23.379], [5.678, 10.086, 23.094], [9.899, 4.76, 21.24], [8.516, 3.14, 20.847], [5.923, 8.59, 16.618], [0.756, 1.334, 24.906], [8.398, 6.587, 22.897], [4.272, 8.361, 21.252], [7.384, 4.972, 17.878], [2.852, 10.378, 17.412], [3.197, 4.838, 24.856], [0.896, 4.78, 19.7], [0.427, 6.581, 23.094], [3.675, 1.343, 20.812], [5.16, 6.103, 18.815], [3.453, 9.217, 18.845], [9.752, 10.108, 20.519], [6.86, 2.341, 20.028], [0.429, 3.084, 23.093], [3.148, 10.084, 22.896], [2.739, 7.36, 15.107], [9.814, 4.832, 23.38], [1.174, 9.93, 20.312], [2.163, 6.209, 19.933], [6.853, 6.974, 17.576], [3.958, 3.341, 19.262], [8.448, 1.338, 24.855], [1.9, 10.083, 24.481], [5.834, 4.192, 19.42], [2.542, 1.39, 18.633], [4.862, 9.121, 13.7], [9.814, 1.335, 23.38], [6.006, 1.334, 24.909], [7.15, 6.585, 24.482], [7.567, 1.506, 18.249], [3.198, 8.334, 24.854], [3.998, 6.546, 20.419], [3.198, 1.336, 24.849], [9.557, 8.228, 21.22], [8.445, 4.836, 24.852], [4.564, 4.836, 23.38], [0.857, 4.276, 17.802], [8.449, 8.335, 24.856], [8.398, 10.086, 22.898], [6.555, 3.944, 16.16], [5.678, 3.085, 23.095], [3.149, 6.585, 22.897], [6.007, 8.337, 24.906], [5.982, 2.907, 17.71], [0.425, 10.083, 23.094], [4.721, 4.912, 21.177], [4.566, 1.334, 23.378], [7.152, 10.085, 24.485], [5.677, 6.586, 23.092], [5.905, 10.122, 16.853], [3.872, 5.086, 13.604], [4.483, 9.197, 12.271], [1.416, 7.508, 14.452], [0.326, 6.652, 15.101], [1.745, 3.002, 20.352], [4.869, 6.941, 14.477], [4.576, 3.515, 15.446], [8.744, 1.474, 14.889], [3.899, 7.818, 11.743], [9.218, 3.005, 18.994], [8.456, 7.308, 16.327], [7.054, 0.391, 16.178], [3.18, 10.037, 12.141], [3.952, 3.659, 14.083], [4.847, 2.826, 13.038], [6.062, 0.016, 18.327], [4.518, 0.08, 16.337], [8.888, 4.922, 15.52], [9.598, 1.427, 21.304], [10.423, 2.361, 13.893], [0.931, 9.004, 14.454], [8.833, 0.109, 18.897], [0.718, 9.919, 15.782], [2.987, 2.331, 19.793], [9.714, 5.843, 18.992]]}, "structure_after_r2SCAN": {"cell_angstrom": [10.5, 10.5, 30.0], "elements": "Si O Si O Si O Si Si O O O Si O Si O O O Si O O O O Si O Si O O O O Si O O O O O O Si Si Si Si Si O O O O O Si O O O O O O O O O Si O O O Si Si O O O Si O Si O O Si Si O O Hf Hf O O Hf O Hf O O O O Hf Hf O Hf O Hf O O Hf O O O O O Hf O Hf O O O O Hf O O O O Hf O O Hf O O Hf Hf O O Hf O Hf Hf O Hf O O O Hf O O O Hf O O O O O O Hf Hf O P O P P O O Y O Y O O O O O P O O O O O O O O P P O", "tags": "01010000111111011111110110011001001011101000011110000010000101001101001012122112212112211222111221112121111122121111221112221212122122122212122211111111111111111111111111", "positions_angstrom": [[3.743, 9.258, 7.188], [5.796, 2.891, 10.64], [0.996, 9.025, 6.346], [8.552, 2.683, 10.068], [5.669, 6.847, 7.354], [3.729, 0.395, 7.401], [1.188, 6.043, 6.027], [9.689, 3.949, 5.796], [8.111, 9.085, 12.615], [1.858, 7.076, 12.911], [7.309, 2.602, 14.577], [8.656, 1.262, 9.275], [1.552, 8.003, 10.469], [1.779, 4.369, 10.703], [6.398, 7.084, 8.779], [6.568, 6.864, 13.077], [2.823, 3.029, 14.128], [9.457, 6.324, 15.082], [0.458, 4.547, 9.75], [8.372, 0.068, 10.403], [5.842, 9.554, 11.342], [1.278, 3.937, 12.165], [3.985, 4.706, 6.148], [7.152, 1.011, 12.569], [1.512, 2.673, 13.18], [5.349, 4.508, 5.223], [6.988, 3.467, 7.056], [10.29, 10.213, 15.789], [4.029, 1.103, 10.5], [10.188, 5.199, 8.461], [9.614, 4.097, 7.423], [1.894, 1.457, 12.153], [8.946, 6.193, 8.746], [3.477, 3.138, 6.387], [2.63, 5.729, 10.79], [4.702, 2.614, 8.468], [7.283, 3.53, 10.679], [7.951, 7.421, 12.597], [4.355, 2.586, 10.007], [4.295, 1.884, 7.084], [6.691, 2.484, 13.124], [2.595, 9.152, 6.039], [4.532, 5.652, 7.399], [8.241, 4.316, 5.09], [0.747, 9.041, 7.957], [2.95, 3.371, 10.179], [2.542, 7.163, 11.439], [8.098, 7.176, 10.969], [9.125, 6.821, 13.551], [8.18, 1.117, 6.052], [0.695, 7.567, 5.68], [9.844, 1.242, 8.061], [0.072, 10.287, 5.858], [0.232, 5.026, 5.209], [1.758, -0.035, 9.97], [2.716, 5.594, 5.623], [6.854, 4.629, 5.905], [5.634, 1.477, 6.272], [7.288, 1.22, 8.463], [7.496, 3.608, 12.273], [9.772, 1.103, 6.41], [7.394, 10.178, 11.681], [5.046, 8.304, 6.851], [3.22, 8.6, 8.581], [7.116, 4.935, 9.982], [7.618, 6.412, 9.643], [6.85, 6.189, 6.415], [1.772, 9.019, 9.229], [0.929, 5.877, 7.638], [10.278, 2.436, 5.612], [2.697, 0.531, 11.167], [7.044, 1.832, 6.967], [6.382, 5.702, 16.1], [4.026, 2.942, 22.889], [9.985, 4.214, 17.444], [2.777, 6.434, 24.476], [6.88, 4.689, 24.899], [2.258, 0.4, 15.56], [9.348, 6.381, 20.608], [1.631, 4.685, 24.902], [2.778, 2.936, 24.475], [8.181, 7.386, 19.403], [9.276, 2.936, 22.89], [8.11, 4.721, 20.686], [1.72, 9.062, 17.018], [10.689, 8.184, 23.371], [8.028, 2.937, 24.476], [8.893, 2.494, 16.674], [3.705, 9.753, 20.686], [1.633, 8.185, 24.896], [5.44, 8.188, 23.371], [6.555, 9.938, 23.086], [10.682, 4.624, 21.192], [9.298, 3.005, 20.848], [6.363, 8.404, 16.704], [1.633, 1.187, 24.898], [9.274, 6.44, 22.889], [4.995, 8.231, 21.212], [7.953, 4.826, 17.92], [3.367, 10.356, 17.384], [4.074, 4.69, 24.848], [1.562, 4.693, 19.553], [1.303, 6.433, 23.086], [4.227, 1.211, 20.638], [5.817, 6.0, 18.968], [4.061, 9.271, 18.806], [10.402, 9.966, 20.55], [7.567, 2.22, 20.099], [1.305, 2.937, 23.085], [4.024, 9.936, 22.888], [3.058, 7.131, 15.144], [10.69, 4.685, 23.372], [1.83, 9.858, 20.257], [2.844, 6.088, 19.913], [7.373, 6.826, 17.71], [4.57, 3.339, 19.322], [9.325, 1.19, 24.847], [2.776, 9.935, 24.473], [6.521, 4.064, 19.534], [3.154, 1.503, 18.405], [4.972, 8.906, 13.658], [10.69, 1.187, 23.372], [6.882, 1.187, 24.901], [8.026, 6.437, 24.474], [8.152, 1.36, 18.323], [4.075, 8.187, 24.846], [4.632, 6.371, 20.589], [4.074, 1.188, 24.841], [10.369, 8.056, 21.21], [9.322, 4.688, 24.844], [5.44, 4.688, 23.372], [1.428, 4.183, 17.648], [9.325, 8.187, 24.848], [9.274, 9.938, 22.89], [7.007, 3.802, 16.238], [6.554, 2.937, 23.087], [4.025, 6.437, 22.889], [6.883, 8.19, 24.898], [6.541, 2.748, 17.799], [1.301, 9.936, 23.086], [5.489, 4.738, 21.247], [5.442, 1.187, 23.37], [8.028, 9.937, 24.477], [6.554, 6.439, 23.084], [6.422, 9.946, 16.886], [4.339, 5.007, 13.729], [4.652, 9.009, 12.223], [1.765, 7.321, 14.452], [0.657, 6.44, 15.025], [2.322, 2.906, 20.266], [5.243, 6.846, 14.732], [4.915, 3.385, 15.571], [9.102, 1.283, 14.924], [4.119, 7.684, 11.544], [9.855, 2.857, 18.934], [8.868, 7.176, 16.296], [7.563, 0.122, 16.123], [3.352, 9.853, 12.085], [4.277, 3.586, 14.224], [5.064, 2.643, 13.183], [6.652, -0.132, 18.339], [5.061, -0.056, 16.344], [9.205, 4.77, 15.476], [10.389, 1.302, 21.294], [10.726, 2.283, 13.986], [1.298, 8.814, 14.484], [9.418, -0.022, 18.963], [1.224, 9.808, 15.777], [3.579, 2.272, 19.688], [10.334, 5.686, 18.939]]}, "notes_on_the_results": {"note": "This is one small cell. Its step scatters from cell to cell by 0.6 to 1.2 V, depending on the layer, so only the mean of many is a prediction. A state's shares are as the DFT code divides it among the atoms, and another division would give other shares. In 26 of the 114 cells in the mean, cutting 3 bonds or fewer would part the two films. The other 88 have a mean shift of −0.44 ± 0.13 V."}, "run_times": ["melt and quench of 2 cells with the learned potential PET-MAD, 64 runs (170 atoms): 2,610 to 5,539 s each on 4 vCPUs (AMD EPYC, Intel Xeon).", "r²SCAN relaxation, 128 runs (170 atoms): 126 to 662 s each on 16 vCPUs (AMD EPYC, Intel Xeon).", "HSE06 single point, 3 runs (170 atoms): 481 to 887 s each on 16 vCPUs (AMD EPYC, Intel Xeon)."]}